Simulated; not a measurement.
{"formula": "YNi4Si", "space_group": "Cmmm", "property": "electric field gradients and quadrupole couplings", "method": {"name": "r²SCAN", "program": "our DFT code", "known_error": "In our tests on 74 crystals, 83 quadrupole couplings of various elements lay typically 10% from the measured ones, and within 25% four times in five, though small ones can be far off."}, "notes": ["The gradients are for atoms at rest. Vzz is the tensor's principal value of largest size. A coupling is the size of eQVzz/h, for the isotope's tabulated quadrupole moment Q (Stone, IAEA, INDC(NDS)-0833, 2021). A site's number counts its element's sites in the structure's order."], "caution": "Some of these results are doubtful; see the notes after them.", "structure": {"cell": {"a": 5.028, "b": 8.115, "c": 3.912}, "sites": [["Y", "2a", 0, 0, 0], ["Ni", "4f", 0.25, 0.25, 0.5], ["Ni", "4i", 0, 0.3416, 0], ["Si", "2c", 0.5, 0, 0.5]], "relaxed_in": "r²SCAN", "starting_structure": "a calculated one from the Materials Project"}, "values": {"sites": {"Y": {"Vzz_1e21_V_per_m2": 8.5, "asymmetry": 0.15}, "Ni1": {"Vzz_1e21_V_per_m2": 2.38, "asymmetry": 0.01, "Vzz_axis": "at 50° to its shortest bond (to Si)", "isotope": "61Ni", "quadrupole_coupling_size_MHz": 9.31, "highest_NQR_line_MHz": 4.65}, "Ni2": {"Vzz_1e21_V_per_m2": -1.14, "asymmetry": 0.62, "Vzz_axis": "along b (towards a neighbouring Ni)", "isotope": "61Ni", "quadrupole_coupling_size_MHz": 4.47, "highest_NQR_line_MHz": 2.37}, "Si": {"Vzz_1e21_V_per_m2": 2.79, "asymmetry": 0.08}}}, "ground_state": {"method": "r²SCAN", "program": "our DFT code", "energy_above_hull_meV_per_atom": 0, "magnetic_order": "none"}, "notes_on_the_results": {"notes": ["By Löwdin's projections, Ni1's d orbitals hold 8.88 electrons, and dxy + dx²−y² − (dxz + dyz)/2 − dz² is −0.08, with z along the axis of Vzz; Ni2's d orbitals hold 8.90 electrons, and dxy + dx²−y² − (dxz + dyz)/2 − dz² is −0.08, with z along the axis of Vzz. These counts move charge from anions to cations, so they compare only between sites with like neighbours, and to about 0.03 electron. A positive imbalance makes Vzz more positive, but uneven p orbitals, which aren't counted, often outweigh it.", "The gradient at Ni1 and Ni2 is less sure than the known error says. In our repeats of gradients over 0.3 × 10²¹ V/m² that passed our other checks, our DFT code's and VASP's sizes differed by over a quarter at 17 of 48 sites of Ni and 12 of 44 of Ir, against 4% of all others.", "At Y and Si, a coarser mesh of k-points may change the gradient by up to a quarter, or by 0.04 × 10²¹ V/m² where it is small."]}, "run_times": {"this_property": ["Our DFT code, r²SCAN single point with electric field gradients (6 atoms, 4,992 k-points): 17 s on 16 vCPUs (AMD EPYC).", "Our DFT code, r²SCAN single point with electric field gradients (6 atoms, 2,400 k-points): 27 s on 4 vCPUs (AMD EPYC).", "Our DFT code, r²SCAN single point (6 atoms, 1,080 k-points): 18 s on 4 vCPUs (AMD EPYC).", "Together these used 7.5 vCPU-minutes."]}}